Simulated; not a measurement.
{"formula": "Sc4Ni3Pt", "space_group": "R-3m", "property": "orbital make-up of the electronic states", "method": {"name": "r²SCAN, with Löwdin's projections of the states", "program": "our DFT code", "known_error": "In our tests on 61 crystals, our DFT code and VASP agreed within 0.05 eV on a centre and 1 point on a share nine times in ten, but another choice of orbitals often changes a share by 10 to 60% of itself, and typically moves a centre by 0.1 eV, or by 0.3 for an early metal's d and 0.7 for a metal's p."}, "notes": ["Our DFT code projects the states on free atoms' orbitals, made orthogonal by Löwdin's method, and our own script averages over energy, so counts and shares are approximate.", "A shell's centre is the mean energy of the middle 80% of its filled states, over all its element's atoms, and its marks are the means around their 10% and 90% points. Its count includes its share of the bonds, so a formally empty shell has one too.", "Energies are from the Fermi level, and states are counted down to −12 eV, or −17 for Sc 3d. A shell may have gaps between its marks, so its centre is a mean and needn't be a level. Weight in a distant band can pull a mark far out, and the centre too.", "Densities of states are of both spins, and are converged to about 5%, except beside narrow peaks and in dips. Those at the Fermi level are averaged over about 0.1 eV, so beside a steep edge they take in its tail.", "The rest of the states lies in shells that aren't named, such as most elements' outer s, or in no orbital, as between the atoms. Most metals' empty p shells aren't projected on, so their neighbours' counts and shares take in part of that weight.", "The d shell of Sc is wide enough to take in part of the neighbours' states, so its weight in the filled states and at the Fermi level can be too high.", "These states are calculated without spin–orbit coupling, which would split Pt 5d."], "values": {"filled_shells": {"Sc 3d": {"electrons_per_atom": 1.9, "centre_eV": -2.39, "lower_mark_eV": -4.5, "upper_mark_eV": -0.4}, "Ni 3d": {"electrons_per_atom": 8.9, "centre_eV": -2.02, "lower_mark_eV": -2.8, "upper_mark_eV": -1.2}, "Pt 5d": {"electrons_per_atom": 9.0, "centre_eV": -4.16, "lower_mark_eV": -4.8, "upper_mark_eV": -2.7}}, "states_at_the_fermi_level_per_eV_per_atom": 0.67, "mean_states_per_eV_per_atom_in_ranges_from_the_fermi_level": {"−1.5 to 0 eV": 0.61, "−0.3 to 0 eV": 0.63, "0 to 0.3 eV": 0.64, "0 to 1.5 eV": 0.95}, "shares_at_the_fermi_level_percent": {"Sc 3d": 41, "Ni 3d": 30, "Pt 5d": 3, "the rest": 25}, "states_at_the_fermi_level_per_eV_per_atom_of_its_element": {"Sc 3d": 0.55, "Ni 3d": 0.53, "Pt 5d": 0.18}}, "structure": {"cell": {"a": 4.503, "c": 22.066}, "sites": [["Sc", "6c", 0, 0, 0.1223], ["Sc", "6c", 0, 0, 0.3726], ["Ni", "3a", 0, 0, 0], ["Ni", "6c", 0, 0, 0.25], ["Pt", "3b", 0, 0, 0.5]], "relaxed_in": "r²SCAN", "starting_structure": "a calculated one from the Alexandria database"}, "ground_state": {"method": "r²SCAN", "program": "our DFT code", "energy_above_hull_meV_per_atom": 5, "magnetic_order": "none"}, "notes_on_the_results": {"notes": ["Within 1.5 eV of the Fermi level the density of states, per eV and atom and averaged over about 0.1 eV, is highest (1.34) at +1.15 eV. Within 1.5 eV of the Fermi level it is lowest (0.39) at −0.95 eV."]}, "run_times": {"this_property": ["Our DFT code, r²SCAN single point with density of states (8 atoms, 9×9×9 k-mesh, 17×17×17 k-mesh for the density of states): 30 s on 16 vCPUs (AMD EPYC)."]}}